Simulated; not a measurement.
{"formula": "C26H38N4NiO4", "space_group": "P-1", "property": "refractive index and optical absorption", "method": {"name": "r²SCAN+rVV10 by independent particles, moved to HSE06's gap, without excitons, local fields, phonons or spin–orbit coupling", "program": "dft", "known_error": "We have no test on magnets, and in our tests on 54 other crystals with direct gaps over 1.2 eV, it missed the refractive index measured below the gap by 3% on average."}, "notes": ["In a magnet one shift for all transitions is crude, and those within an ion's own shell, which colour many such crystals, are missing.", "The onsets share the error of HSE06's gap. In our tests on 44 magnetic insulators of 3d metals, HSE06 missed the measured gap, mostly an edge of absorption, by 0.7 eV on average, and was usually too wide.", "Coordinates of k are in the reciprocal axes of the conventional cell.", "The remaining notes are on the crystal's structure and ground state.", "Without a U, the gap in r²SCAN+rVV10 of a compound with moments on an open d shell can be several times too narrow.", "r²SCAN+rVV10 can choose the wrong magnetic order, or give one to a crystal that really has none."], "caution": "The crystal's structure or ground state is in some doubt; see the notes after the results.", "structure": {"cell": {"a": 7.323, "b": 8.531, "c": 10.809, "alpha": 75.5, "beta": 72.03, "gamma": 70.97}, "sites": [["N", "2i", 0.0079, 0.2383, 0.8446], ["N", "2i", 0.286, 0.8618, 0.9369], ["H", "2i", 0.0115, 0.2612, 0.5008], ["H", "2i", 0.0052, 0.4921, 0.83], ["H", "2i", 0.1343, 0.5963, 0.0167], ["H", "2i", 0.1397, 0.6036, 0.2988], ["H", "2i", 0.1335, 0.8192, 0.2717], ["H", "2i", 0.1278, 0.3415, 0.9469], ["H", "2i", 0.2042, 0.1005, 0.6985], ["H", "2i", 0.2109, 0.3147, 0.6686], ["H", "2i", 0.2418, 0.001, 0.507], ["H", "2i", 0.3353, 0.1808, 0.4318], ["H", "2i", 0.3208, 0.1647, 0.7912], ["H", "2i", 0.3463, 0.5945, 0.4791], ["H", "2i", 0.3984, 0.567, 0.0893], ["H", "2i", 0.3854, 0.9326, 0.0705], ["H", "2i", 0.4684, 0.6437, 0.1989], ["H", "2i", 0.479, -0.0204, 0.3917], ["H", "2i", 0.5106, 0.7022, 0.8236], ["H", "2i", 0.5119, 0.616, 0.6404], ["H", "2i", 0.4277, 0.2126, 0.0277], ["Ni", "1a", 0, 0, 0], ["C", "2i", 0.0003, 0.3777, 0.9042], ["C", "2i", 0.0366, 0.84, 0.7744], ["C", "2i", 0.051, 0.1684, 0.3252], ["C", "2i", 0.0585, 0.7441, 0.5722], ["C", "2i", 0.1556, 0.7151, 0.2223], ["C", "2i", 0.197, 0.203, 0.7446], ["C", "2i", 0.2466, 0.7658, 0.7545], ["C", "2i", 0.2624, 0.6622, 0.5604], ["C", "2i", 0.3286, 0.0608, 0.4167], ["C", "2i", 0.3667, 0.6775, 0.1346], ["C", "2i", 0.3541, 0.7768, 0.8412], ["C", "2i", 0.3537, 0.6748, 0.6497], ["C", "2i", 0.4148, 0.8227, 0.0263], ["O", "2i", 0.0755, 0.0868, 0.1278], ["O", "2i", 0.2468, 0.0821, 0.3087]], "relaxed_in": "r²SCAN+rVV10", "starting_structure": "a measured one from the Crystallography Open Database"}, "values": {"refractive_index_at_long_wavelengths": 1.76, "electronic_permittivity": 3.11, "refractive_index_at_589_nm": 1.82, "refractive_index_at_589_nm_by_polarisation": {"at 34° from b": 1.59, "at 35° from a": 1.88, "at 17° from c": 1.97}, "birefringence_at_long_wavelengths": 0.321, "birefringence_at_589_nm": 0.378, "abbe_number": 16, "onset_of_direct_absorption_at_1_per_μm_eV": 3.15, "onset_above_band_gap_eV": 0.08, "onset_of_direct_absorption_at_10_per_μm_eV": 3.63, "direct_absorption_at_589_nm_per_μm": 0, "efficiency_of_an_ideal_solar_cell_0.5_μm_thick_by_direct_absorption_percent": 2.7}, "ground_state": {"method": "r²SCAN+rVV10", "program": "dft", "energy_above_hull_meV_per_atom": 167, "magnetic_order": "ferromagnetic", "kind_of_order_is_decided_in_this_method": false}, "notes_on_the_results": {"notes": ["Every transition is moved up by 1.11 eV, which makes the least direct gap 3.13 eV, as in HSE06. The band gap in HSE06 is 3.07 eV, and without a phonon or the flip of a spin nothing is absorbed between the two.", "The transition across r²SCAN+rVV10's least direct gap, at the zone-boundary point k = (0.5, 0.5, 0), is weak: its Kane energy 2|p|²/m is 0.05 eV, as a mean over polarisations. The first transition at that point whose mean Kane energy is 1 eV or more lies 1.45 eV higher.", "Some polarisation reaches 1 per μm at 3.13 eV, and at 4.92 eV all of them do, a spread of 1.79 eV. The first polarisation lies at 20° from a and the last at 38° from a, 57° apart. In between, the strongest absorption falls back to 0.90 per μm, at 4.38 eV.", "Up to 10 eV, the mean ε₂, smoothed by 0.1 eV, has 7 peaks, of which the lowest in energy and the most prominent are 1.5 at 3.8 eV, 2.3 at 4.7 eV, 2.4 at 5.1 eV and 1.2 at 7.4 eV.", "Sunlight (AM1.5G) offers 1.5 mA/cm² above the band gap of 3.07 eV, of which a film 500 nm thick on a mirror, with no reflection at its front, absorbs 1.1 by direct transitions. With only the radiative loss of a perfect absorber with that gap, a film's efficiency would be 2.7%.", "The remaining notes are on the crystal's structure and ground state.", "Its volume ends 7% smaller than in the measured structure from which it began. The calculation leaves out thermal and zero-point expansion.", "The magnetic order is undecided, since the lowest states are too close to rank with confidence. The spins lie 7.3 Å or more apart and hardly couple, so they would be paramagnetic at all but the lowest temperatures.", "The gap depends on the order: in r²SCAN+rVV10 and on the same k-points, another state, with opposed spins and no net moment, has a gap that is 0.06 eV wider."]}, "run_times": {"this_property": ["HSE06 single point with band energies (73 atoms, 12 k-points, bands at 6 k-points, spin-polarised): 52 s on 32 vCPUs (Intel Xeon).", "r²SCAN+rVV10 single point with independent-particle optics (73 atoms, 80 k-points, 266 bands, k·p interpolation between the k-points, spin-polarised): 6.2 min on 16 vCPUs (Intel Xeon).", "r²SCAN+rVV10 single point with independent-particle optics (73 atoms, 80 k-points, 1 k-point for the optics, 96 empty bands, spin-polarised): 2.6 min on 16 vCPUs (AMD EPYC).", "Together these used 2.8 vCPU-hours."]}}